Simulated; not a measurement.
{"property": "hyperfine couplings of a paramagnetic defect, as ESR and ENDOR would see them", "host": "hexagonal La₂O₃", "formula": "La2O3", "defect": "Ge on a site of La next to an interstitial O", "symbol": "Ge_La–O_i", "charge": 0, "spin_S": "1/2", "method": "Every coupling is calculated by DFT, and not measured, in the plane-wave PAW program VASP 6.6.1 (a patched build), with the tensors as in Szász, Hornos, Marsman and Gali (Phys. Rev. B 88, 075202). Each is under its method's name: the screened hybrid HSE06; DD-PBE0, an unscreened hybrid with a share of 1/ε∞ = 0.225 of exact exchange (with ε∞ from r²SCAN in our DFT code); the meta-GGA r²SCAN; or the GGA PBEsol. With less exact exchange a trapped carrier tends to spread further. The cell has 120 sites, on r²SCAN's lattice from our DFT code, with the Γ point alone, a cutoff of 400 eV and the PAW files Ge_d_GW, La_GW and O. The starting structure and the spin came from an earlier search over sites, shapes and spins, in r²SCAN and HSE06 in our DFT code. HSE06 relaxed it at that spin, aiming at forces under 0.05 eV/Å. Each method was then made self-consistent at that one structure and spin, from HSE06's orbitals. The contact term includes VASP's perturbative term for the core's polarisation at O, which VASP finds with a GGA's potential in every method. It leaves out the frozen core's polarisation at Ge and La. No quadrupole coupling is given for La, as the field gradient there depends too much on the PAW file or on spin–orbit coupling. The calculation is scalar-relativistic, with no spin–orbit coupling, and so has no g shift and no orbital term. It has no vibrations either. Nuclear spins, moments and abundances are from EasySpin's table, after Stone (IAEA INDC(NDS)-0658 and 0650).", "lab_check": "For nuclei other than transition-metal guests' own, the method passed its check against 73 measured couplings of 45 centres: HSE06's median error in a coupling's size was 7%, with 65 within 30%. DD-PBE0's was 7%, r²SCAN's 10% and PBEsol's 19%. HSE06's median error in 16 measured quadrupole couplings' sizes was 8%, and 58 of 71 centres had the point group of their source's model. Signs weren't checked, and many of the measured values were read from abstracts or from others' tables. Another 8 measured centres have no finished calculation.", "known_error": "In tests in HSE06 on a few centres, the largest coupling of the atom with the most spin changed by up to 7% in a cell twice as large (5 centres, in SiC, AlN, Si₃N₄ and HfO₂), by up to 3% with a higher cutoff and finer grids (9 centres), and by under 1% when relaxed further (10). In the first two of those tests, weaker couplings changed by up to 11% and 6%. All of those were at the Γ point. For five more centres in smaller cells of InGaZnO₄, In₂O₃ and ZnO, three of them at a mean-value point, the higher cutoff and finer grids changed none by over 4%. In narrower gaps the spin reaches further, and the errors are larger: for Se⁺ in Si, in PBEsol, 512 sites on a mesh changed the nearest Si's coupling by about 20%, and a weaker one by over a factor of two. Each PAW file was tested on a few small radicals or free ions, against all-electron X2C in PySCF in the same functional, with the coupling's operator by our own code. Each isotope below has VASP's error in a for the worst test with s-like spin, and for the worst with pure p or d spin, whose a comes from polarisation alone, where there was such a test. Those errors are percentages of the all-electron HSE06 value, and a positive one lies on the side away from zero. With p or d spin, much of r²SCAN's and PBEsol's difference from HSE06 in a is this error in the core's treatment, so b and the atoms' spins compare the functionals more fairly. The field gradients weren't tested in that way. Quadrupole couplings of B, Zn, Ga, Ge and In may be somewhat off. Searching 61 defects again, with three times the random moves, found a lower state at 7 of their 183 stable charges (4%).", "definitions": "Couplings are for H = S·A·I, with the state's whole spin S, and include the sign of the isotope's magnetic moment. The isotropic part a is the contact term. The axial part b is half of the dipolar principal value of largest size, so an axial tensor has a + 2b along its axis and a − b across it. At g = 2, 28.0 MHz splits a line by 1 mT. Vzz is the electric field gradient's principal value of largest size, and η is |Vxx − Vyy|/|Vzz|. In the methods other than HSE06, b and Vzz are from the principal values whose axes lie nearest to HSE06's. An atom's spin is the net spin, in electrons, of all the space that is nearer to it than to any other atom, so a vacancy's is shared among its neighbours. The parts by angular momentum are those within its PAW sphere, which misses much of a diffuse orbital and can take in some of a neighbour's. Places are in Å from the defect's middle. They and the axes are in the Cartesian frame of the primitive cell below. A small v is a vacancy.", "notes": ["In the search this charge was never the lowest, at any Fermi level in the gap, so it would be seen only out of equilibrium, as after light or irradiation."], "structure_in_HSE06": {"in_words": "One Ge lies 0.31 Å from a 7-fold site of La, with 4 O at 1.76 to 1.78 Å. One O lies between the sites, with 4 La at 2.31 to 2.62 Å and 3 O at 2.86 to 2.89 Å. One O lies between the sites, with 1 Ge at 1.76 Å, 4 O at 2.19 to 2.78 Å and 3 La at 2.55 to 3.11 Å. A 4-fold site of O is empty, 2.15 Å from the Ge, 1.04 Å from the O and 3.90 Å from the O. A host's atom between the sites, with an empty site beside it, has sometimes just swung aside, with its bonds whole.", "atoms_as_element_x_y_z_spin": ["Ge -0.03 -0.01 -0.90 0.00", "O -0.11 -0.05 2.29 0.00", "O 0.26 0.12 -2.64 0.39", "O -1.53 -0.88 -0.51 0.01", "O -0.08 1.68 -0.36 0.00", "O 1.41 -0.91 -0.35 0.00", "O 2.12 1.25 -2.74 0.57", "La -2.11 -1.18 2.02 0.00", "La -0.12 2.25 2.06 0.00", "La 1.89 -1.20 2.06 0.00", "O -0.16 -0.16 -5.10 0.00", "La -0.15 2.10 -4.18 -0.01", "La 1.78 -1.20 -4.22 -0.01", "La -0.12 -0.13 4.91 0.00", "O -0.11 -2.62 3.55 0.00", "O 2.19 1.21 3.51 0.00", "O -2.41 1.21 3.49 0.00", "O -2.44 1.31 -2.75 0.01", "O -0.11 -2.81 -2.72 0.01", "La -2.06 -1.19 -4.25 0.00"]}, "spin_on_all_atoms_by_element": {"HSE06": {"Ge": 0.0, "La": 0.0, "O": 1.01}, "DD-PBE0": {"Ge": 0.0, "La": 0.0, "O": 1.0}, "r²SCAN": {"Ge": 0.0, "La": 0.0, "O": 1.0}, "PBEsol": {"Ge": 0.0, "La": 0.01, "O": 0.99}}, "isotopes": {"¹⁷O": {"I": "5/2", "γ/2π_MHz/T": -5.774, "Q_barn": -0.0256, "natural_abundance_percent": 0.038, "tests_on_radicals": {"with s-like spin": {"all_electron_a_in_HSE06_MHz": -275, "VASP's_error_percent": {"HSE06": 3, "r²SCAN": 15, "PBEsol": 6}}, "with pure p spin": {"all_electron_a_in_HSE06_MHz": -58.8, "VASP's_error_percent": {"HSE06": 5, "r²SCAN": 69, "PBEsol": 19}}, "VASP's_error_in_b_in_HSE06_percent": 2}}, "⁷³Ge": {"I": "9/2", "γ/2π_MHz/T": -1.49, "Q_barn": -0.19, "natural_abundance_percent": 7.73, "tests_on_radicals": {"with s-like spin": {"all_electron_a_in_HSE06_MHz": -209, "VASP's_error_percent": {"HSE06": -3, "r²SCAN": -4, "PBEsol": 0}}, "with pure p spin": {"all_electron_a_in_HSE06_MHz": -60.2, "VASP's_error_percent": {"HSE06": -12, "r²SCAN": -18, "PBEsol": 1}}, "VASP's_error_in_b_in_HSE06_percent": -1}}, "¹³⁹La": {"I": "7/2", "γ/2π_MHz/T": 6.061, "Q_barn": 0.2, "natural_abundance_percent": 99.91, "tests_on_radicals": {"with pure d spin": "none", "with s-like spin": {"all_electron_a_in_HSE06_MHz": 2920, "VASP's_error_percent": {"HSE06": -8, "r²SCAN": -11, "PBEsol": -17}}, "VASP's_error_in_b_in_HSE06_percent": -2}}}, "about_the_shells": "No symmetry was imposed on the runs. The approximate point group has those of the crystal's operations that keep the nearby atoms within 0.07 Å (0.2 Å in a flexible network, if its bonds match), and the main spins and their couplings within 15%, in HSE06 or on a mesh if one was run. Spins and tensors are averaged over it, since the supercell and its k-point often have less symmetry than the defect. Where they split like nuclei by more than that, the group found is too low. A shell is the nuclei of one element that lie about as far from the defect's middle and whose principal values match within about 5% of the largest, by symmetry or by chance. Its values are their mean, and its place, neighbours and axis are those of one of them. Only the defect's own atoms, those with the most spin and the most strongly coupled are given, and none that lies nearly as close to the defect's image in the next cell. The values are for one frozen structure, whose spin can be gathered on fewer atoms than ESR finds. A real centre that hops or tunnels between like distortions shows their average, and one on another of the host's sites may differ.", "approximate_point_group": "C1", "shells": [{"nucleus": "¹⁷O", "count": 1, "role": "the defect's own", "place_Å": "0.26 0.12 -2.64", "from_the_nearest_atom_with_the_most_spin_Å": 2.19, "neighbours": "1 Ge at 1.76 Å and 3 La at 2.55 to 3.11 Å", "spin_on_each_atom": {"HSE06": 0.395, "DD-PBE0": 0.397, "r²SCAN": 0.398, "PBEsol": 0.394}, "spin_in_its_sphere_in_HSE06": {"s": 0.011, "p": 0.34}, "isotropic_a_MHz": {"HSE06": -68.9, "DD-PBE0": -65.9, "r²SCAN": -82.8, "PBEsol": -43.4}, "core's_part_of_a_in_HSE06_MHz": 55.8, "axial_b_MHz": {"HSE06": -64.9, "DD-PBE0": -65.1, "r²SCAN": -64.8, "PBEsol": -61.8}, "principal_values_in_HSE06_MHz": [-199, -4.1, -3.89], "axis_of_b_in_HSE06": "0.85 0.51 0.10", "quadrupole_coupling_eQVzz/h_MHz": {"HSE06": 6.2, "DD-PBE0": 6.21, "r²SCAN": 6.11, "PBEsol": 5.96}, "η_in_HSE06": 0.57}, {"nucleus": "⁷³Ge", "count": 1, "role": "the defect's own", "place_Å": "-0.03 -0.01 -0.90", "from_the_nearest_atom_with_the_most_spin_Å": 3.1, "neighbours": "4 O at 1.76 to 1.78 Å", "spin_on_each_atom": {"HSE06": -0.003, "DD-PBE0": -0.003, "r²SCAN": -0.003, "PBEsol": -0.001}, "spin_in_its_sphere_in_HSE06": {"s": -0.003, "p": -0.005, "d": 0.003}, "isotropic_a_MHz": {"HSE06": 9.12, "DD-PBE0": 8.93, "r²SCAN": 9.75, "PBEsol": 8.45}, "axial_b_MHz": {"HSE06": 0.18, "DD-PBE0": 0.18, "r²SCAN": 0.23, "PBEsol": 0.16}, "principal_values_in_HSE06_MHz": [9.48, 9.1, 8.76], "quadrupole_coupling_eQVzz/h_MHz": {"HSE06": -11.5, "DD-PBE0": -11.5, "r²SCAN": -10.6, "PBEsol": -10.2}, "η_in_HSE06": 0.77}, {"nucleus": "¹⁷O", "count": 1, "role": "the defect's own", "place_Å": "-0.11 -0.05 2.29", "from_the_nearest_atom_with_the_most_spin_Å": 5.65, "neighbours": "4 La at 2.31 to 2.62 Å", "spin_on_each_atom": {"HSE06": 0.0, "DD-PBE0": 0.0, "r²SCAN": 0.0, "PBEsol": 0.0}, "isotropic_a_MHz": {"HSE06": 0.02, "DD-PBE0": 0.01, "r²SCAN": 0.01, "PBEsol": 0.01}, "core's_part_of_a_in_HSE06_MHz": 0.0, "axial_b_MHz": {"HSE06": -0.06, "DD-PBE0": -0.06, "r²SCAN": -0.06, "PBEsol": -0.06}, "principal_values_in_HSE06_MHz": [-0.1, 0.09, 0.07], "axis_of_b_in_HSE06": "-0.22 -0.17 0.96", "quadrupole_coupling_eQVzz/h_MHz": {"HSE06": -1.48, "DD-PBE0": -1.5, "r²SCAN": -1.46, "PBEsol": -1.49}, "η_in_HSE06": 0.08}, {"nucleus": "¹⁷O", "count": 1, "role": "the one with the most spin in HSE06", "place_Å": "2.12 1.25 -2.74", "neighbours": "1 O at 2.19 Å and 5 La at 2.49 to 2.88 Å", "spin_on_each_atom": {"HSE06": 0.571, "DD-PBE0": 0.564, "r²SCAN": 0.534, "PBEsol": 0.48}, "spin_in_its_sphere_in_HSE06": {"s": 0.015, "p": 0.479}, "isotropic_a_MHz": {"HSE06": -88.2, "DD-PBE0": -84.9, "r²SCAN": -110, "PBEsol": -62.2}, "core's_part_of_a_in_HSE06_MHz": 76.7, "axial_b_MHz": {"HSE06": -87.6, "DD-PBE0": -86.7, "r²SCAN": -82.2, "PBEsol": -71.0}, "principal_values_in_HSE06_MHz": [-263, -0.63, -0.45], "axis_of_b_in_HSE06": "0.84 0.52 -0.14", "quadrupole_coupling_eQVzz/h_MHz": {"HSE06": -9.37, "DD-PBE0": -9.23, "r²SCAN": -8.47, "PBEsol": -7.18}, "η_in_HSE06": 0.08}, {"nucleus": "¹³⁹La", "count": 1, "place_Å": "3.85 2.24 -4.23", "from_the_nearest_atom_with_the_most_spin_Å": 2.49, "neighbours": "7 O at 2.36 to 2.72 Å", "spin_on_each_atom": {"HSE06": 0.017, "DD-PBE0": 0.017, "r²SCAN": 0.018, "PBEsol": 0.021}, "spin_in_its_sphere_in_HSE06": {"s": 0.002, "p": 0.011, "d": 0.002, "f": 0.002}, "isotropic_a_MHz": {"HSE06": 69.4, "DD-PBE0": 68.8, "r²SCAN": 82.1, "PBEsol": 58.5}, "axial_b_MHz": {"HSE06": 27.7, "DD-PBE0": 27.7, "r²SCAN": 29.2, "PBEsol": 30.2}, "principal_values_in_HSE06_MHz": [125, 41.7, 41.7], "axis_of_b_in_HSE06": "-0.64 -0.37 0.68"}, {"nucleus": "¹³⁹La", "count": 2, "place_Å": "-0.15 2.10 -4.18", "from_the_nearest_atom_with_the_most_spin_Å": 2.82, "neighbours": "8 O at 2.39 to 2.82 Å", "spin_on_each_atom": {"HSE06": -0.007, "DD-PBE0": -0.007, "r²SCAN": -0.007, "PBEsol": -0.006}, "spin_in_its_sphere_in_HSE06": {"p": -0.001, "d": -0.003, "f": -0.001}, "isotropic_a_MHz": {"HSE06": -19.1, "DD-PBE0": -18.5, "r²SCAN": -19.3, "PBEsol": -14.9}, "axial_b_MHz": {"HSE06": -1.48, "DD-PBE0": -1.44, "r²SCAN": -1.48, "PBEsol": -1.0}, "principal_values_in_HSE06_MHz": [-22.1, -18.0, -17.3], "axis_of_b_in_HSE06": "0.68 -0.41 0.61"}, {"nucleus": "¹³⁹La", "count": 1, "place_Å": "3.79 -0.05 -1.16", "from_the_nearest_atom_with_the_most_spin_Å": 2.63, "neighbours": "7 O at 2.36 to 2.72 Å", "spin_on_each_atom": {"HSE06": -0.003, "DD-PBE0": -0.003, "r²SCAN": -0.003, "PBEsol": -0.002}, "spin_in_its_sphere_in_HSE06": {"d": -0.002}, "isotropic_a_MHz": {"HSE06": -11.1, "DD-PBE0": -10.8, "r²SCAN": -11.8, "PBEsol": -9.97}, "axial_b_MHz": {"HSE06": -1.08, "DD-PBE0": -1.06, "r²SCAN": -1.13, "PBEsol": -0.94}, "principal_values_in_HSE06_MHz": [-13.3, -11.0, -9.04]}, {"nucleus": "¹³⁹La", "count": 1, "place_Å": "1.85 3.34 -1.16", "from_the_nearest_atom_with_the_most_spin_Å": 2.63, "neighbours": "7 O at 2.37 to 2.67 Å", "spin_on_each_atom": {"HSE06": -0.002, "DD-PBE0": -0.002, "r²SCAN": -0.002, "PBEsol": -0.001}, "spin_in_its_sphere_in_HSE06": {"d": -0.001}, "isotropic_a_MHz": {"HSE06": -10.5, "DD-PBE0": -10.2, "r²SCAN": -11.2, "PBEsol": -9.6}, "axial_b_MHz": {"HSE06": 1.11, "DD-PBE0": 1.11, "r²SCAN": 1.18, "PBEsol": 1.13}, "principal_values_in_HSE06_MHz": [-12.5, -10.8, -8.32], "axis_of_b_in_HSE06": "-0.56 0.01 0.83"}], "agreement_between_methods": {"about": "Each is against HSE06. The overlap is 1 − Σ|s − s′|/Σ(|s| + |s′|) over all atoms, and is 1 where their spins are the same. The counts and the mean are over the shells above that have a principal value of 5 MHz or more in HSE06, and the mean is of the changes' sizes, in the principal value whose axis lies nearest to that of HSE06's largest. DD-PBE0 has nearly HSE06's share of exact exchange in this host, so their agreement is little test.", "DD-PBE0": {"overlap_of_the_atoms'_spins": 0.99, "shells_with_the_same_sign_of_a": "7 of 7", "same_strongest_shell": true, "mean_change_in_the_largest_principal_value_percent": 2}, "r²SCAN": {"overlap_of_the_atoms'_spins": 0.97, "shells_with_the_same_sign_of_a": "7 of 7", "same_strongest_shell": true, "mean_change_in_the_largest_principal_value_percent": 6}, "PBEsol": {"overlap_of_the_atoms'_spins": 0.91, "shells_with_the_same_sign_of_a": "7 of 7", "same_strongest_shell": true, "mean_change_in_the_largest_principal_value_percent": 13}}, "host_crystal": {"space_group": "P-3m1", "primitive_cell_Å": ["3.9352 0.0000 0.0000", "-1.9676 3.4080 0.0000", "0.0000 0.0000 6.1270"], "supercell_matrix": [[2, 4, 0], [2, -2, 0], [-1, -2, -2]], "nearest_image_Å": 13.6}, "run_times": ["a rough start in PBEsol or PBEsol+U, an HSE06 relaxation, and the couplings in HSE06 and then in the three other methods, in VASP (121 atoms): 27,246 s on 16 vCPUs (AMD EPYC)."]}